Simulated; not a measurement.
{"formula": "Ag2CdSiTe3S", "space_group": "Cm", "property": "orbital make-up of the electronic states", "method": {"name": "r²SCAN+rVV10, with Löwdin's projections of the states", "program": "our DFT code", "known_error": "In our tests on 61 crystals, our DFT code and VASP agreed within 0.05 eV on a centre and 1 point on a share nine times in ten, but another choice of orbitals often changes a share by 10 to 60% of itself, and typically moves a centre by 0.1 eV, or by 0.3 for an early metal's d and 0.7 for a metal's p."}, "notes": ["Our DFT code projects the states on free atoms' orbitals, made orthogonal by Löwdin's method, and our own script averages over energy, so counts and shares are approximate.", "A shell's centre is the mean energy of the middle 80% of its filled states, over all its element's atoms, and its marks are the means around their 10% and 90% points. Its count includes its share of the bonds, so a formally empty shell has one too.", "In our tests against measurement (in arXiv:1505.05245 and arXiv:2007.11150), r²SCAN put the d states of Zn and Cd 1.6 to 3.2 eV too high.", "Energies are from the valence-band top, and states are counted down to −12 eV, or −17 for Cd 4d, Si 3p, Te 5s, Te 5p and S 3p. A shell may have gaps between its marks, so its centre is a mean and needn't be a level. Weight in a distant band can pull a mark far out, and the centre too.", "The shares of the highest filled and the lowest empty state are means over any states that are degenerate with them. Those within 0.3 eV can differ, since a flatter band nearby can outweigh that state.", "These states are calculated without spin–orbit coupling, which would split Te 5p.", "The remaining notes are on the crystal's structure and ground state.", "r²SCAN+rVV10 puts Cu's and Ag's filled d levels too high, so such a compound's gap is typically 0.6 to 1.1 eV too narrow, and can close."], "caution": "Some of these results are doubtful; see the notes after them.", "structure": {"cell": {"a": 8.512, "b": 8.705, "c": 7.389, "beta": 124}, "sites": [["Ag", "4b", 0, 0.221, 0], ["Cd", "2a", 0.5042, 0, 0.465], ["Si", "2a", 0.0198, 0, 0.4628], ["Te", "2a", 0.6597, 0, 0.2077], ["Te", "4b", 0.1175, 0.2275, 0.7153], ["S", "2a", 0.1288, 0, 0.2621]], "relaxed_in": "r²SCAN+rVV10", "starting_structure": "a calculated one from the Open Quantum Materials Database"}, "values": {"filled_shells": {"Ag 4d": {"electrons_per_atom": 9.9, "centre_eV": -3.95, "lower_mark_eV": -4.9, "upper_mark_eV": -2.2}, "Cd 4d": {"electrons_per_atom": 10.0, "centre_eV": -8.97, "lower_mark_eV": -9.1, "upper_mark_eV": -8.8}, "Si 3p": {"electrons_per_atom": 2.4, "centre_eV": null, "lower_mark_eV": null, "upper_mark_eV": -2.4}, "Te 5s": {"electrons_per_atom": 1.8, "centre_eV": -11.41, "lower_mark_eV": -12.3, "upper_mark_eV": -6.5}, "Te 5p": {"electrons_per_atom": 4.6, "centre_eV": -2.8, "lower_mark_eV": -5.5, "upper_mark_eV": -0.7}, "S 3p": {"electrons_per_atom": 4.8, "centre_eV": -3.91, "lower_mark_eV": -6.6, "upper_mark_eV": -1.4}}, "shares_within_0.3_eV_of_the_valence_band_top_percent": {"Te 5p": 77, "Ag 4d": 15, "S 3p": 4, "Si 3p": 1, "the rest": 3}, "shares_within_0.3_eV_of_the_conduction_band_bottom_percent": {"Te 5p": 22, "Te 5s": 13, "S 3p": 3, "Ag 4d": 2, "Si 3p": 1, "the rest": 58}, "shares_of_the_highest_filled_state_percent": {"Te 5p": 81, "Ag 4d": 14, "S 3p": 2, "the rest": 2}, "shares_of_the_lowest_empty_state_percent": {"Te 5s": 18, "Te 5p": 17, "Ag 4d": 2, "S 3p": 1, "the rest": 63}}, "ground_state": {"method": "r²SCAN+rVV10", "program": "our DFT code", "energy_above_hull_meV_per_atom": 63, "magnetic_order": "none"}, "notes_on_the_results": {"notes": ["Part of Si 3p lies far down, among the s bands, which pull its lower mark down to −12.3 eV, and can pull its centre too, which comes out at −5.86 eV, so neither is given as a value.", "The rest of the states lies in shells that aren't named, such as most elements' outer s, or in no orbital, as between the atoms. At the conduction-band bottom it is so large that the named shells are a poor description. Most metals' empty p shells aren't projected on, so their neighbours' counts and shares take in part of that weight."]}, "run_times": {"this_property": ["Our DFT code, r²SCAN+rVV10 single point with density of states (8 atoms, 180 k-points, 900-point k-mesh for the density of states): 41 s on 16 vCPUs (AMD EPYC)."]}}